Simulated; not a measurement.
{"formula": "CeSe4Br6", "space_group": "P-1", "property": "band gap", "method": {"name": "HSE06, without phonons or spin–orbit coupling, but for the values that name the coupling", "program": "dft", "known_error": ""}, "notes": ["HSE06's band edges were sought on its k-mesh, at points where the ground state's bands lie at or near their edges, and where its own levels pointed to a narrower gap. So a place that symmetry doesn't fix is usually taken from those bands, and is only rough.", "Coordinates of k are in the reciprocal axes of the conventional cell.", "The remaining notes are on the crystal's structure and ground state.", "r²SCAN leaves the 4f electron of trivalent Ce at the Fermi level, which can make an insulator a metal. A partly filled 4f shell has several states in r²SCAN, and a calculation can end in one that is up to 0.1 eV per atom above the lowest."], "caution": "The crystal's structure or ground state is in some doubt; see the notes after the results.", "values": {"band_gap_eV": 1.47, "gap_type": "indirect", "valence_top_at": "near k = (0.13, 0.06, −0.41)", "conduction_bottom_at": "zone-boundary point k = (0, 0.5, 0)", "least_direct_gap_eV": 1.54, "least_direct_gap_at": "zone-boundary point k = (0.5, −0.5, 0)", "band_gap_with_spin_orbit_eV": 1.43}, "structure": {"cell": {"a": 6.767, "b": 7.007, "c": 7.704, "alpha": 93, "beta": 99.53, "gamma": 100.06}, "sites": [["Ce", "1a", 0, 0, 0], ["Se", "2i", 0.3025, 0.5413, 0.3613], ["Se", "2i", 0.37, 0.2879, 0.5295], ["Br", "2i", 0.0757, 0.8226, 0.6854], ["Br", "2i", 0.1941, 0.3538, 0.9209], ["Br", "2i", 0.3676, 0.934, 0.1899]], "relaxed_in": "r²SCAN+rVV10", "starting_structure": "a calculated one from the Alexandria database"}, "ground_state": {"method": "r²SCAN+rVV10", "program": "dft", "energy_above_hull_meV_per_atom": 14, "band_gap_eV": 1.07, "magnetic_order": "none"}, "notes_on_the_results": {"notes": ["The gap with spin–orbit coupling is HSE06's, less the 0.04 eV that the coupling takes from the gap in r²SCAN on this structure.", "The remaining notes are on the crystal's structure and ground state.", "Its Ce comes out tetravalent, with no moment, which is doubtful in a compound without N, O, F or Cl: in our tests Ce was trivalent in all 30 such compounds that had a gap and a measured structure, though most of their formulas ask for that. So the real crystal, if it exists, may have moments on Ce, and then a narrower gap or none, whatever the method's usual error."]}, "run_times": {"this_property": ["HSE06 single point with band energies (11 atoms, 48 k-points, bands at 5 k-points): 3.7 min on 32 vCPUs (Intel Xeon).", "r²SCAN single point (11 atoms, 36 k-points): 13 s on 4 vCPUs (Intel Xeon).", "r²SCAN single point (11 atoms, 120 k-points): 25 s on 16 vCPUs (Intel Xeon).", "r²SCAN single point with band energies (11 atoms, 36 k-points, bands at 113 k-points): 13 s on 16 vCPUs (Intel Xeon).", "r²SCAN single point with band energies, 2 runs (11 atoms, 36 k-points): 19 s (bands at 15 k-points) and 24 s (bands at 22 k-points) on 4 vCPUs (Intel Xeon).", "r²SCAN+SOC single point with band energies (11 atoms, 36 k-points, with a search for the band edges over many further k-points): 26 s on 16 vCPUs (Intel Xeon).", "Together these used 2.3 vCPU-hours.", "Of these, the runs added for a study of the band edges with spin–orbit coupling (methods run: r²SCAN, r²SCAN+SOC) used 21 vCPU-minutes.", "A calculation may also rest on runs that weren't added for it."]}}